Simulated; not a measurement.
{"layers_of": "Me-amd", "formula": "C4H9N2", "series": "Only the coverage changes.", "abbreviations": {"Me-amd": "N,N'-dimethylacetamidinate, C4H9N2"}, "face": "θ-CuAl₂(001)", "about": "Part of a network of reactions for the thermal atomic layer deposition of CuAl2 on itself. The slab was cut from the crystal at rev-vdW-DF2's lattice (a = 6.044, c = 4.870 Å), and is 7.1 Å thick, with its lowest 55% of atoms held and Al outermost. In rev-vdW-DF2 it had the lowest surface energy of 29 endings of 9 low-index faces that aren't polar, each in its smallest cell, at chemical potentials midway between those of the film's equilibria with its two neighbouring solids. In rev-vdW-DF2's tests of this slab with Cl, CO and an adatom, a finer k-mesh than the energies' moved an energy of adsorption by up to 0.07 eV (5.8%), a wider cell (where the site was the same) by 0.02 eV (1.8%), and more held layers by 0.10 eV (8.0%), where the percentages are of those energies' mean size. The film is taken to be this form of the crystal, though it may grow in another, or be amorphous.", "method": "Plane-wave PAW DFT in our DFT code. rev-vdW-DF2 made the structures and vibrations, from starts that learned potentials proposed, and r²SCAN+rVV10, optB88-vdW and RPBE are single points on those structures. optB88-vdW is close kin to rev-vdW-DF2, so their agreement shows little. RPBE has no dispersion, so it binds large fragments too weakly, to the slab and to each other. A star marks what is adsorbed. Energies are electronic, with no zero-point energy unless they say so. PET-MAD ran with D3 dispersion. The slab is Al64Cu24, with its lowest 48 atoms held, in a cell of 1.46 nm² by 25 Å, with a dipole correction. Its k-mesh is 3×3 for structures and 3×3 for energies, which are extrapolated from a Gaussian smearing of 0.2 eV. Each energy had a search for lower electronic states. rev-vdW-DF2's also tested for a magnet, and the other methods have spin only where it found one. Each layer is the lowest that was found with every copy whole and touching the slab, and with no atom of the slab over about 1.8 Å from its site. It has to repeat with the cell, so an order that doesn't fit is missed. Copies may not come within bonding distance, of about 1.25 single bonds, except by metal, Si or B atoms, or as bare P. Nothing here tests a layer against breaking up, or against a compound of the film. The cell holds only a few copies, and some counts can't pack evenly in it. So where the binding jumps, and by how much, depends on the cell as well as on the ligand. ", "known_errors": ["Against 9 binding energies of H, O and small molecules on Ru, Rh and Ir, derived from measurements, the mean absolute error was 0.33 eV (29% of the mean size) in rev-vdW-DF2, 0.49 (43%) in r²SCAN+rVV10, 0.33 (29%) in optB88-vdW and 0.29 (25%) in RPBE. In rev-vdW-DF2, all of them were too strong. RPBE's error is mostly that of NH₃ and two alkanes, which it binds too weakly or not at all. In rev-vdW-DF2, 7 differences between them of over 0.2 eV (0.61 on average) were 25% off, and 100% had the right sign. So rev-vdW-DF2 missed our pass mark (0.2 eV and 25%, with differences under 50% off and 85% right in sign). Trends between faces are barely tested. No measured case had a halogen, a precursor or a large ligand, or was on Mo or a compound.", "Against the 7 densest layers seen in vacuum on Ru and Rh, the mean absolute error was 0.10 of a layer (17% of the mean size) in rev-vdW-DF2, 0.14 (23%) in r²SCAN+rVV10, 0.10 (17%) in optB88-vdW and 0.08 (14%) in RPBE. Ours end where one more molecule binds by under 30 kT, partly at assumed temperatures, and Cl's and Br's were 56% and 31% too dense in rev-vdW-DF2, though slow sticking may limit the measured ones. Against 2 measured falls of binding with coverage on Ru, the mean absolute error was 0.18 eV (41% of the mean size) in rev-vdW-DF2, 0.15 (34%) in r²SCAN+rVV10, 0.18 (40%) in optB88-vdW and 0.07 (16%) in RPBE. So rev-vdW-DF2 met our pass mark (20% in the layers, and 0.2 eV and 50% in the falls). No measured case was of a large ligand, or on Mo or a compound.", "For 42 random fragments and faces, a search twice as long from another seed differed by 0.010 eV a copy on average over 216 counts (4% of their mean change with coverage), and 0.24 at worst, where no atom of the slab had moved by over 0.8 Å. Where one had, it was 0.037 eV a copy on average over 69 counts (11% of their mean change with coverage), and 0.23 at worst.", "In 54 random cases with no spin in the narrower cells, VASP's r²SCAN+rVV10 gave the changes in a copy's mean energy with coverage within 0.011 eV of this program's on average (2.4% of their mean size), and 0.05 eV at worst."], "search": "At each count the learned potential PET-MAD began 48 to 96 relaxations, of ordered and random arrangements and of changes to the lowest. Another learned potential also ranked the lowest, with short anneals. DFT relaxed up to 4 of each count, and a lower one may exist.", "reaction": "4 CH4(g) + 2 NH3(g) → Me-amd* + 6.5 H2(g)", "how_to_read": "A further copy's energy is the mean for those added since the row before. Structures have z from the clean slab's highest atom, and leave out H. Distances between copies leave out H.", "clean_face_in_rev-vdW-DF2": {"sides_Å": [[12.09, 0.0], [0.0, 12.09]], "repeats_of_its_smallest_cell": 4, "work_function_eV": 4.06, "highest_atoms_Å": "Al 0.95 2.08 -2.29; Al 0.95 8.12 -2.29; Al 6.99 2.08 -2.29; Al 6.99 8.12 -2.29; Al 2.08 5.10 -2.29; Al 2.08 11.14 -2.29; Al 8.12 5.10 -2.29; Al 8.12 11.14 -2.29; Al 3.97 0.94 -2.29; Al 3.97 6.99 -2.29; Al 10.01 0.95 -2.29; Al 10.01 6.99 -2.29; Al 5.10 3.97 -2.29; Al 5.10 10.01 -2.29; Al 11.14 3.97 -2.29; Al 11.14 10.01 -2.29; Cu 3.02 3.02 -0.98; Cu 3.02 9.07 -0.98; Cu 9.07 3.02 -0.98; Cu 9.07 9.07 -0.98; Cu 0.00 0.00 -0.98; Cu 0.00 6.04 -0.98; Cu 6.05 0.00 -0.98; Cu 6.04 6.05 -0.98; Al 3.95 5.12 0.00; Al 3.95 11.16 0.00; Al 9.99 5.12 0.00; Al 9.99 11.16 0.00; Al 5.12 2.09 0.00; Al 5.12 8.14 0.00; Al 11.16 2.09 0.00; Al 11.16 8.14 0.00; Al 0.93 3.95 0.00; Al 0.92 9.99 0.00; Al 6.97 3.95 0.00; Al 6.97 9.99 0.00; Al 2.10 0.93 0.00; Al 2.10 6.97 0.00; Al 8.14 0.93 0.00; Al 8.14 6.97 0.00"}, "layers": [{"copies": 1, "per_nm²": 0.7, "each_further_copy_eV": {"rev-vdW-DF2": 2.38, "r²SCAN+rVV10": 2.89, "optB88-vdW": 2.18, "RPBE": 4.07, "range": "1.89 eV, 66% of their mean size (0.71 eV without RPBE)", "signs": "agree"}, "in_rev-vdW-DF2": {"copies_by_their_bonds": {"N to 1 Al (×2)": 1}, "bonds_to_the_slab_Å": {"N–Al": "1.94 to 1.95"}, "mean_bader_charge_e": -0.95, "work_function_eV": 3.25, "largest_move_of_a_slab_atom_Å": 0.54, "structure_Å": "C 7.74 6.51 3.08; N 7.71 7.72 2.24; C 7.60 8.91 2.86; C 7.72 8.97 4.36; N 7.36 10.04 2.18; C 7.15 11.28 2.93"}}, {"copies": 2, "per_nm²": 1.4, "each_further_copy_eV": {"rev-vdW-DF2": 2.39, "r²SCAN+rVV10": 2.91, "optB88-vdW": 2.11, "RPBE": 4.63, "range": "2.52 eV, 84% of their mean size (0.80 eV without RPBE)", "signs": "agree"}, "mean_of_all_copies_eV": {"rev-vdW-DF2": 2.38, "r²SCAN+rVV10": 2.9, "optB88-vdW": 2.15, "RPBE": 4.35}, "in_rev-vdW-DF2": {"copies_by_their_bonds": {"N to 1 Al (×2)": 1, "C to 2 Al; N to 2 Al (×2)": 1}, "bonds_to_the_slab_Å": {"C–Al": "2.08 to 2.50", "N–Al": "1.95 to 2.08"}, "to_the_nearest_other_copy_Å": "3.71", "mean_bader_charge_e": -1.7, "work_function_eV": 2.96, "largest_move_of_a_slab_atom_Å": 0.53, "structure_Å": "C 1.59 6.46 3.06; N 1.60 7.68 2.25; C 1.49 8.86 2.88; C 1.52 8.90 4.39; N 1.31 10.00 2.20; C 1.10 11.24 2.96; C 5.60 11.09 2.80; N 5.56 10.26 1.57; C 5.76 8.77 1.72; C 5.20 8.19 3.01; N 7.25 8.56 1.55; C 8.09 8.59 2.77"}}, {"copies": 3, "per_nm²": 2.1, "each_further_copy_eV": {"rev-vdW-DF2": 2.48, "r²SCAN+rVV10": 3.03, "optB88-vdW": 2.25, "RPBE": 4.15, "range": "1.90 eV, 64% of their mean size (0.78 eV without RPBE)", "signs": "agree"}, "mean_of_all_copies_eV": {"rev-vdW-DF2": 2.42, "r²SCAN+rVV10": 2.94, "optB88-vdW": 2.18, "RPBE": 4.28}, "in_rev-vdW-DF2": {"copies_by_their_bonds": {"N to 1 Al (×2)": 3}, "bonds_to_the_slab_Å": {"N–Al": "1.96 to 1.97"}, "to_the_nearest_other_copy_Å": "3.27 to 3.36", "mean_bader_charge_e": -0.99, "work_function_eV": 2.31, "largest_move_of_a_slab_atom_Å": 0.57, "structure_Å": "C 10.46 2.59 3.06; N 10.53 1.36 2.25; C 10.27 0.19 2.87; C 10.00 0.20 4.35; N 10.18 -0.96 2.18; C 9.86 -2.19 2.91; C 4.72 2.62 3.03; N 4.76 1.40 2.22; C 4.83 0.22 2.84; C 5.19 0.18 4.31; N 4.60 -0.93 2.20; C 4.68 -2.17 2.96; C 1.52 6.44 3.03; N 1.60 7.68 2.25; C 1.50 8.85 2.91; C 1.50 8.83 4.42; N 1.38 10.01 2.25; C 1.28 11.25 3.02"}}, {"copies": 4, "per_nm²": 2.7, "each_further_copy_eV": {"rev-vdW-DF2": 2.87, "r²SCAN+rVV10": 3.5, "optB88-vdW": 2.56, "RPBE": 4.81, "range": "2.25 eV, 66% of their mean size (0.94 eV without RPBE)", "signs": "agree"}, "mean_of_all_copies_eV": {"rev-vdW-DF2": 2.53, "r²SCAN+rVV10": 3.08, "optB88-vdW": 2.28, "RPBE": 4.41}, "in_rev-vdW-DF2": {"copies_by_their_bonds": {"N to 1 Al (×2)": 4}, "bonds_to_the_slab_Å": {"N–Al": "1.96 to 1.99"}, "to_the_nearest_other_copy_Å": "3.40", "mean_bader_charge_e": -1.0, "work_function_eV": 2.07, "largest_move_of_a_slab_atom_Å": 0.63, "structure_Å": "C 6.95 3.45 3.20; N 7.91 4.13 2.33; C 9.00 4.67 2.90; C 9.03 4.93 4.39; N 10.06 5.04 2.18; C 11.16 5.73 2.85; C 0.87 9.53 3.19; N 1.87 10.15 2.32; C 2.98 10.62 2.90; C 3.02 10.70 4.41; N 4.03 11.05 2.18; C 5.13 11.75 2.85; C 11.59 2.17 3.19; N 10.99 1.16 2.32; C 10.53 0.05 2.90; C 10.44 0.01 4.41; N 10.11 -1.00 2.18; C 9.40 -2.10 2.85; C 5.59 8.20 3.19; N 4.97 7.20 2.32; C 4.50 6.08 2.91; C 4.42 6.05 4.42; N 4.08 5.04 2.19; C 3.39 3.93 2.85"}}, {"copies": 5, "per_nm²": 3.4, "each_further_copy_eV": {"rev-vdW-DF2": 3.66, "r²SCAN+rVV10": 4.04, "optB88-vdW": 3.4, "RPBE": 7.22, "range": "3.82 eV, 83% of their mean size (0.64 eV without RPBE)", "signs": "agree"}, "mean_of_all_copies_eV": {"rev-vdW-DF2": 2.76, "r²SCAN+rVV10": 3.27, "optB88-vdW": 2.5, "RPBE": 4.97}, "in_rev-vdW-DF2": {"copies_by_their_bonds": {"N to 1 Al (×2)": 5}, "bonds_to_the_slab_Å": {"N–Al": "1.97 to 2.03"}, "to_the_nearest_other_copy_Å": "2.98 to 3.16", "mean_bader_charge_e": -1.01, "work_function_eV": 1.83, "largest_move_of_a_slab_atom_Å": 0.74, "structure_Å": "C 10.13 11.76 3.00; N 10.32 10.53 2.22; C 10.46 9.38 2.89; C 10.45 9.43 4.40; N 10.64 8.21 2.24; C 10.76 7.00 3.04; C 8.19 3.22 2.76; N 7.73 4.43 2.09; C 7.75 5.57 2.80; C 7.86 5.46 4.31; N 7.68 6.77 2.19; C 7.62 7.97 3.02; C 1.45 -0.20 2.61; N 2.41 0.67 1.94; C 3.26 1.35 2.72; C 3.14 1.16 4.22; N 4.19 2.16 2.20; C 4.83 3.09 3.12; C 0.92 3.60 3.11; N 1.24 4.75 2.27; C 1.44 5.92 2.90; C 1.46 5.91 4.41; N 1.64 7.05 2.21; C 1.74 8.32 2.91; C 4.55 6.76 3.01; N 4.66 8.01 2.26; C 4.79 9.16 2.92; C 4.87 9.22 4.43; N 4.88 10.33 2.25; C 5.66 11.39 2.92"}}, {"copies": 6, "per_nm²": 4.1, "mean_of_all_copies_eV": {"rev-vdW-DF2": 3.19, "r²SCAN+rVV10": 3.71, "optB88-vdW": 2.94, "RPBE": 5.65}, "in_rev-vdW-DF2": {"copies_by_their_bonds": {"N to 1 Al (×2)": 6}, "bonds_to_the_slab_Å": {"N–Al": "1.96 to 2.04"}, "to_the_nearest_other_copy_Å": "2.88 to 2.89", "mean_bader_charge_e": -1.01, "work_function_eV": 1.78, "largest_move_of_a_slab_atom_Å": 0.83, "structure_Å": "C 10.38 14.04 3.40; N 10.59 13.01 2.40; C 10.59 11.76 2.91; C 10.65 11.58 4.41; N 10.52 10.70 2.10; C 10.49 9.36 2.65; C 1.10 6.93 3.05; N 1.56 8.01 2.21; C 1.53 9.22 2.80; C 1.53 9.29 4.32; N 1.47 10.32 2.05; C 1.43 11.64 2.65; C 7.60 3.00 2.71; N 6.57 3.79 2.06; C 5.70 4.44 2.84; C 5.85 4.43 4.35; N 4.68 5.12 2.31; C 3.88 5.89 3.24; C 7.14 6.93 3.05; N 7.60 8.01 2.21; C 7.57 9.22 2.80; C 7.57 9.29 4.32; N 7.51 10.32 2.05; C 7.48 11.64 2.65; C 4.34 14.04 3.40; N 4.55 13.01 2.41; C 4.55 11.75 2.91; C 4.60 11.57 4.41; N 4.47 10.70 2.10; C 4.45 9.36 2.65; C 9.92 5.90 3.24; N 10.72 5.12 2.31; C 11.74 4.44 2.84; C 11.90 4.43 4.35; N 12.61 3.79 2.06; C 13.64 3.00 2.71"}}, {"copies": 7, "per_nm²": 4.8, "mean_of_all_copies_eV": {"rev-vdW-DF2": 3.96, "r²SCAN+rVV10": 4.45, "optB88-vdW": 3.7, "RPBE": 6.52}, "in_rev-vdW-DF2": {"copies_by_their_bonds": {"N to 1 Al (×2)": 5, "N to 1 Al": 2}, "bonds_to_the_slab_Å": {"N–Al": "1.94 to 2.07"}, "to_the_nearest_other_copy_Å": "2.64 to 2.85", "mean_bader_charge_e": -0.95, "work_function_eV": 2.15, "largest_move_of_a_slab_atom_Å": 1.45, "structure_Å": "C 7.51 13.97 2.81; N 7.52 12.71 2.08; C 7.36 11.56 2.73; C 7.26 11.58 4.24; N 7.32 10.42 2.04; C 7.15 9.11 2.64; C 1.34 0.53 2.78; N 1.43 1.86 2.21; C 1.67 2.91 3.00; C 1.75 2.80 4.50; N 1.78 4.13 2.45; C 1.66 5.25 3.36; C -1.58 7.00 3.25; N -0.71 7.51 2.21; C 0.34 8.22 2.63; C 0.79 8.15 4.08; N 0.98 9.03 1.80; C 2.11 9.74 2.34; C 4.17 6.85 2.72; N 4.36 5.42 2.59; C 4.61 4.76 3.76; C 4.50 5.52 5.09; N 4.96 3.50 3.78; C 5.33 2.94 5.05; C 9.96 9.74 2.98; N 10.31 10.92 2.25; C 10.55 11.94 3.06; C 10.88 11.62 4.52; N 10.52 13.20 2.64; C 10.41 14.12 3.76; C 11.23 4.29 2.38; N 9.90 4.48 1.90; C 8.87 4.71 2.68; C 8.90 4.73 4.21; N 7.71 5.01 2.08; C 7.02 6.09 2.78; C 4.33 12.95 2.09; N 4.40 11.51 2.32; C 4.36 11.03 3.60; C 3.88 11.89 4.76; N 4.65 9.79 3.84; C 4.59 9.29 5.19"}}], "denser_layers": "The search stopped once further copies bound over 3.5 eV more weakly than a lone one on PET-MAD. ", "lower_structures": ["In rev-vdW-DF2, with 7 in the cell, a start in which one of the slab's atoms left its site ended 0.51 eV a cell lower, so that layer is at best metastable."], "whether_the_methods_agree_on_further_copies": {"margin_eV": 0.05, "on_each_member's_sign": {"agree": 5, "disagree": 0}, "on_each_pair's_order": {"agree": 8, "disagree": 2}}, "doubts": ["Some of these results are doubtful; see the notes after them."], "notes_on_the_results": {"doubts": ["With 6, 7 in the cell, atoms of the slab move by up to 1.4 Å, which the listed structures don't show. So those energies include a lifting of atoms or a rebuilding of the face, which wasn't searched for itself. They can lie several eV a cell above the lowest, so no further copy's energy is listed between such a row and the next."]}, "run_times": ["a search for a fragment's layers with the learned potential PET-MAD (208 atoms): 6,582 s on 16 vCPUs (AMD EPYC).", "anneals by molecular dynamics, and relaxations with a learned potential, and not DFT, 7 runs (103 to 193 atoms): 85 to 143 s each on one shared H100.", "relaxations with a learned potential, and not DFT, 7 runs (103 to 193 atoms): 2 to 4 s each on one shared H100.", "rev-vdW-DF2 relaxation of a slab in our DFT code, 26 runs (88 to 193 atoms): 45 to 771 s each on 16 vCPUs (AMD EPYC, Intel Xeon).", "rev-vdW-DF2 single point on a slab in our DFT code, with a search for lower electronic states, 9 runs (88 to 193 atoms): 29 to 626 s each on 16 vCPUs (AMD EPYC, Intel Xeon).", "r²SCAN+rVV10 single point on a slab in our DFT code, with a search for lower electronic states, 8 runs (88 to 193 atoms): 112 to 796 s each on 16 vCPUs (AMD EPYC, Intel Xeon).", "optB88-vdW single point on a slab in our DFT code, with a search for lower electronic states, 8 runs (88 to 193 atoms): 32 to 97 s each on 16 vCPUs (AMD EPYC).", "RPBE single point on a slab in our DFT code, with a search for lower electronic states, 8 runs (88 to 193 atoms): 34 to 94 s each on 16 vCPUs (AMD EPYC, Intel Xeon)."]}